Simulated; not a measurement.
{"material": "amorphous SiO₂/largely crystalline HfO₂ with an oxide layer of 50% La and 50% Li", "family": "dipole layers between amorphous silica and largely crystalline hafnia", "design": {"dopant": "La", "codopant": "Li", "share": 50}, "added_cations_1e14_per_cm2": {"La": 3.63, "Li": 3.63}, "method": "Learned potentials made this structure. NEP89 quenched the two films, and PET-MAD relaxed them, and then, with every mass set to 25 u, melted the middle of the stack at 5000 K, held it at 3200 K for 4.5 ps, cooled it to 1400 K in 9 ps and then to 100 K, and relaxed it. r²SCAN at 500 eV (PAW, Γ point, dipole correction) then relaxed it for up to 12 steps, towards 0.12 eV/Å. Atoms tagged 0 stayed where the potentials put them, and those tagged 2 moved as one body. The undoped stacks' and crystalline oxides' values were calculated beforehand in the DFT code, with the same PAW files. A threshold shift is the vacuum step of a blank, which is the same stack with a layer of HfO₂, less this stack's.", "check_against_measurements": "This method missed its check: for six elements, differences between mean shifts were 0.32 V off, where 0.25 was allowed and predicting no change gives 0.44. That supports a large change's direction, and not its size. The other quantities are unchecked. No measured shift was compared for Li.", "limits": "There is no silicon channel, gate metal or fixed charge, and the layer was put at the interface by hand. The potentials have no explicit long-range electrostatics. PET-MAD's energies favour large dipoles more than r²SCAN's do, so it probably exaggerates differences between layers. The slab's free faces can set its gap. The melt's height is fixed by an assumed volume for each oxide, which the added thickness mostly repeats.", "note": "This is one small glass. Its step scatters from glass to glass by 0.6 to 1.2 V, depending on the layer, so only the mean of many is a prediction. A state's shares are as the DFT code divides it among the atoms, and another division would give other shares.", "zero_of_the_shifts": "The blank only adds HfO₂ to HfO₂, which should shift nothing, yet its vacuum step lies 0.26 ± 0.05 V from that of the stack with no layer, for an unknown cause. So the zero of these shifts is unsure by about that much, and those from the blank were mostly more negative than the measured ones.", "threshold_shift_of_all_cells_V": {"mean": -0.989, "standard_error": 0.079, "cells": 128, "mean_from_the_stack_with_no_layer": -0.724}, "r2SCAN": {"vacuum_step_hafnia_less_silica_eV": -0.502, "slab_gap_eV": 4.443, "highest_filled_state_shares": {"O": 0.96, "Si": 0.01, "Hf": 0.01, "Li": 0.01, "La": 0.01}, "lowest_empty_state_shares": {"O": 0.54, "Si": 0.23, "Hf": 0.16, "Li": 0.01, "La": 0.05}, "threshold_shift_V": -0.464, "largest_force_left_eV_per_angstrom": 0.101, "dopants": {"La": {"effective_coordination_number": 4.9, "oxygen_bond_angstrom": 2.395, "share_of_its_oxygens_on_Si": 0.32, "share_of_its_oxygens_on_Hf": 0.79}, "Li": {"effective_coordination_number": 3.6, "oxygen_bond_angstrom": 2.008, "share_of_its_oxygens_on_Si": 0.56, "share_of_its_oxygens_on_Hf": 0.56}}, "Si_O_Si_bridges": 42, "oxygens_on_one_Si": 12, "O_O_bonds": 0}, "HSE06_on_that_structure": {"vacuum_step_hafnia_less_silica_eV": -0.596, "slab_gap_eV": 5.442}, "structure_from_the_learned_potentials": {"cell_angstrom": [10.5, 10.5, 28.0], "elements": "O Si Si Si O O O Si O O O O O O O Si O O Si Si O O Si O O Si O O Si O Si O Si O Si O O O Si O O O O O Si Si O O O Si O O O O Si O O Si O O O O O Si O Si O Si Si Si O O O O Hf O O O Hf Hf O Hf O Hf Hf O O Hf O O O O Hf O O O O Hf Hf O O O Hf O O Hf O O O O Hf O Hf Hf O O Hf Hf Hf O O O O O O O O O Hf O O Hf Hf Hf Hf O O O O Hf O O O O O Li O O La O La O O Li La Li Li La O O", "tags": "0001010110010101001110110111000101111000000100001001010101111010110001011212121111122222121211121222222211212221121212112122121111212212112221111111111111111111", "positions_angstrom": [[7.743, 0.365, 5.385], [9.655, 6.299, 8.004], [7.18, 1.645, 6.26], [9.198, 7.018, 11.103], [1.966, 5.513, 5.587], [2.546, 3.75, 9.492], [10.245, 7.582, 7.219], [2.606, 9.499, 10.156], [1.441, 10.485, 10.711], [6.762, 8.245, 5.19], [7.498, 1.3, 7.838], [9.636, 10.149, 9.663], [8.402, 5.485, 7.353], [8.64, 0.41, 12.009], [0.429, 5.288, 7.925], [10.379, 10.327, 15.715], [3.124, 0.401, 6.611], [3.268, 7.054, 7.349], [1.641, 7.073, 11.841], [2.506, 4.211, 11.041], [7.074, 7.977, 14.872], [9.973, 4.476, 5.633], [5.118, 5.709, 11.034], [4.102, 4.454, 11.352], [5.882, 6.712, 7.178], [7.641, 4.503, 12.153], [8.291, 8.363, 11.306], [7.086, 10.18, 9.965], [1.796, 0.036, 7.481], [5.55, 1.588, 6.061], [4.544, 6.226, 7.936], [2.534, 8.056, 10.869], [3.195, 3.532, 8.028], [9.255, 6.647, 9.529], [9.356, 1.918, 11.972], [10.12, 2.13, 13.359], [8.264, 3.077, 11.717], [1.057, 1.199, 8.376], [6.973, 10.341, 8.387], [4.412, 6.795, 5.051], [4.245, 4.676, 7.554], [9.366, 8.758, 5.199], [4.045, 2.17, 8.136], [6.483, 4.756, 11.014], [7.913, 9.271, 5.78], [8.308, 4.665, 5.956], [7.144, 5.593, 5.152], [2.264, 9.379, 8.527], [1.952, 3.183, 12.104], [2.872, 6.86, 5.772], [5.365, 10.351, 8.029], [4.797, 6.322, 9.549], [7.734, 9.245, 7.428], [3.996, 10.173, 10.69], [6.051, 6.814, 5.566], [10.267, 1.983, 10.622], [7.751, 3.126, 5.93], [8.458, 9.872, 10.759], [1.577, 2.1, 17.342], [2.155, 7.204, 13.336], [0.098, 7.507, 11.693], [1.903, 3.441, 7.016], [8.645, 5.78, 12.007], [0.908, 4.65, 6.493], [1.732, 5.614, 11.15], [4.341, 0.335, 12.174], [0.64, 10.018, 6.51], [0.274, 8.526, 6.019], [4.538, 0.976, 7.178], [0.36, 0.744, 9.788], [1.712, 7.989, 5.381], [9.344, 1.042, 16.122], [2.973, 0.744, 12.929], [2.226, 5.781, 21.128], [0.084, 2.263, 18.736], [10.199, 2.286, 20.921], [5.146, 6.7, 12.266], [2.227, 9.282, 21.131], [5.229, 2.369, 18.709], [6.783, 5.884, 18.638], [6.317, 0.501, 19.232], [10.479, 5.679, 18.436], [1.01, 4.058, 19.368], [3.693, 9.28, 22.528], [6.357, 0.538, 21.426], [7.472, 2.289, 21.129], [4.944, 5.787, 20.944], [6.357, 7.536, 21.426], [1.767, 5.552, 17.437], [4.988, 0.534, 22.901], [7.142, 4.293, 13.691], [7.803, 4.038, 22.945], [10.233, 9.43, 18.846], [3.893, 0.78, 18.531], [9.59, 3.77, 17.724], [7.47, 9.287, 21.131], [5.95, 7.575, 19.27], [3.692, 2.28, 22.528], [8.949, 2.286, 22.509], [10.242, 7.536, 22.876], [7.801, 0.539, 22.944], [10.198, 5.785, 20.921], [3.692, 5.781, 22.526], [4.944, 9.286, 20.945], [0.62, 7.576, 19.162], [5.47, 9.364, 15.18], [2.544, 7.53, 22.944], [8.6, 6.51, 18.535], [2.545, 4.031, 22.944], [4.988, 7.532, 22.901], [1.113, 0.531, 21.409], [0.954, 3.659, 15.111], [2.602, 0.28, 17.053], [1.113, 4.031, 21.406], [3.342, 2.722, 14.923], [2.544, 0.53, 22.949], [7.557, 0.457, 17.31], [8.949, 5.785, 22.508], [2.561, 3.882, 16.453], [1.216, 0.464, 15.032], [10.243, 4.032, 22.877], [3.298, 8.914, 17.679], [10.24, 0.536, 22.876], [4.988, 4.034, 22.902], [6.96, 0.348, 15.143], [4.945, 2.288, 20.945], [6.426, 2.155, 17.077], [4.11, 0.302, 15.73], [4.906, 9.394, 18.776], [6.364, 4.028, 19.305], [2.227, 2.28, 21.13], [1.766, 2.088, 13.765], [1.112, 7.532, 21.406], [8.948, 9.285, 22.509], [8.425, 7.529, 16.366], [7.472, 5.786, 21.129], [4.209, 7.86, 14.992], [6.85, 6.042, 16.674], [7.803, 7.535, 22.943], [6.357, 4.036, 21.427], [10.198, 9.286, 20.921], [5.084, 9.754, 13.16], [1.048, 0.437, 19.312], [9.078, 0.837, 18.693], [9.608, 9.045, 15.092], [2.865, 4.958, 19.105], [6.105, 9.421, 17.172], [8.636, 9.058, 17.641], [5.529, 6.024, 14.6], [3.88, 3.638, 17.999], [5.494, 2.033, 14.543], [5.299, 1.644, 12.163], [0.728, 9.666, 17.02], [8.127, 9.567, 14.005], [9.347, 3.501, 15.47], [5.397, 2.969, 10.945], [3.944, 8.063, 12.931], [2.096, 7.221, 15.727], [9.976, 6.302, 16.322], [3.553, 5.361, 15.532]]}, "structure_after_r2SCAN": {"cell_angstrom": [10.5, 10.5, 28.0], "elements": "O Si Si Si O O O Si O O O O O O O Si O O Si Si O O Si O O Si O O Si O Si O Si O Si O O O Si O O O O O Si Si O O O Si O O O O Si O O Si O O O O O Si O Si O Si Si Si O O O O Hf O O O Hf Hf O Hf O Hf Hf O O Hf O O O O Hf O O O O Hf Hf O O O Hf O O Hf O O O O Hf O Hf Hf O O Hf Hf Hf O O O O O O O O O Hf O O Hf Hf Hf Hf O O O O Hf O O O O O Li O O La O La O O Li La Li Li La O O", "tags": "0001010110010101001110110111000101111000000100001001010101111010110001011212121111122222121211121222222211212221121212112122121111212212112221111111111111111111", "positions_angstrom": [[7.743, 0.365, 5.385], [9.655, 6.299, 8.004], [7.18, 1.645, 6.26], [9.286, 7.102, 11.07], [1.966, 5.513, 5.587], [2.57, 3.782, 9.472], [10.245, 7.582, 7.219], [2.68, 9.632, 10.123], [1.473, 10.542, 10.716], [6.762, 8.245, 5.19], [7.498, 1.3, 7.838], [9.664, 10.168, 9.644], [8.402, 5.485, 7.353], [8.698, 0.504, 11.963], [0.429, 5.288, 7.925], [10.561, 10.498, 15.436], [3.124, 0.401, 6.611], [3.268, 7.054, 7.349], [1.76, 7.215, 11.76], [2.581, 4.365, 10.971], [7.233, 8.174, 14.621], [9.973, 4.476, 5.633], [5.182, 5.806, 10.984], [4.193, 4.522, 11.289], [5.882, 6.712, 7.178], [7.73, 4.599, 12.034], [8.367, 8.424, 11.327], [7.109, 10.173, 9.958], [1.796, 0.036, 7.481], [5.55, 1.588, 6.061], [4.544, 6.226, 7.936], [2.733, 8.249, 10.933], [3.195, 3.532, 8.028], [9.243, 6.688, 9.508], [9.401, 2.028, 11.898], [10.182, 2.308, 13.254], [8.304, 3.169, 11.57], [1.057, 1.199, 8.376], [6.973, 10.341, 8.387], [4.412, 6.795, 5.051], [4.245, 4.676, 7.554], [9.366, 8.758, 5.199], [4.045, 2.17, 8.136], [6.581, 4.913, 10.907], [7.913, 9.271, 5.78], [8.308, 4.665, 5.956], [7.144, 5.593, 5.152], [2.264, 9.379, 8.527], [1.871, 3.446, 12.023], [2.872, 6.86, 5.772], [5.365, 10.351, 8.029], [4.801, 6.396, 9.518], [7.734, 9.245, 7.428], [4.053, 10.412, 10.478], [6.051, 6.814, 5.566], [10.296, 2.045, 10.545], [7.751, 3.126, 5.93], [8.493, 9.926, 10.75], [1.782, 2.277, 17.059], [2.207, 7.281, 13.269], [0.216, 7.625, 11.536], [1.903, 3.441, 7.016], [8.788, 5.844, 11.98], [0.908, 4.65, 6.493], [1.922, 5.827, 10.95], [4.522, 0.564, 11.929], [0.64, 10.018, 6.51], [0.274, 8.526, 6.019], [4.538, 0.976, 7.178], [0.379, 0.766, 9.788], [1.712, 7.989, 5.381], [9.554, 1.212, 15.887], [3.222, 1.128, 12.701], [2.471, 5.966, 20.808], [0.276, 2.439, 18.438], [10.444, 2.47, 20.602], [5.218, 6.833, 12.169], [2.472, 9.466, 20.811], [5.448, 2.567, 18.416], [7.032, 6.069, 18.378], [6.552, 0.695, 18.925], [10.675, 5.86, 18.209], [1.231, 4.221, 19.063], [3.938, 9.465, 22.209], [6.602, 0.722, 21.107], [7.717, 2.473, 20.81], [5.189, 5.971, 20.625], [6.602, 7.72, 21.107], [1.955, 5.768, 17.226], [5.232, 0.719, 22.582], [7.213, 4.389, 13.562], [8.048, 4.222, 22.626], [10.432, 9.613, 18.543], [4.124, 0.963, 18.266], [9.746, 3.967, 17.503], [7.714, 9.471, 20.812], [6.181, 7.764, 18.951], [3.937, 2.464, 22.209], [9.194, 2.47, 22.19], [10.486, 7.72, 22.556], [8.046, 0.723, 22.624], [10.443, 5.969, 20.602], [3.936, 5.965, 22.207], [5.189, 9.47, 20.626], [0.849, 7.77, 18.859], [5.645, 9.572, 14.9], [2.789, 7.714, 22.625], [8.827, 6.744, 18.278], [2.79, 4.215, 22.625], [5.233, 7.716, 22.582], [1.358, 0.715, 21.09], [1.12, 3.863, 14.93], [2.801, 0.472, 16.838], [1.357, 4.215, 21.087], [3.517, 2.958, 14.729], [2.789, 0.715, 22.63], [7.76, 0.65, 17.024], [9.194, 5.969, 22.189], [2.74, 4.099, 16.246], [1.387, 0.602, 14.72], [10.488, 4.217, 22.558], [3.491, 9.091, 17.444], [10.485, 0.72, 22.557], [5.233, 4.219, 22.583], [7.147, 0.544, 14.845], [5.19, 2.472, 20.626], [6.614, 2.352, 16.765], [4.284, 0.5, 15.488], [5.131, 9.577, 18.483], [6.615, 4.202, 18.996], [2.472, 2.464, 20.811], [1.901, 2.303, 13.643], [1.357, 7.716, 21.087], [9.193, 9.469, 22.19], [8.633, 7.728, 16.07], [7.716, 5.97, 20.81], [4.365, 8.086, 14.767], [7.117, 6.188, 16.416], [8.047, 7.72, 22.624], [6.602, 4.221, 21.108], [10.442, 9.47, 20.602], [5.194, 9.931, 12.894], [1.28, 0.607, 18.984], [9.288, 1.004, 18.432], [9.776, 9.222, 14.816], [3.1, 5.214, 18.833], [6.304, 9.624, 16.878], [8.834, 9.25, 17.343], [5.69, 6.226, 14.466], [4.068, 3.829, 17.78], [5.648, 2.232, 14.273], [5.572, 1.792, 11.851], [0.934, 9.817, 16.718], [8.294, 9.799, 13.774], [9.475, 3.836, 15.241], [5.546, 3.126, 10.68], [4.035, 8.24, 12.774], [2.274, 7.475, 15.621], [10.147, 6.452, 16.042], [3.752, 5.584, 15.387]]}, "run_times": ["melt and quench of 2 cells with the learned potential PET-MAD, 64 runs (160 atoms): 3,018 to 5,734 s each on 4 vCPUs (AMD EPYC, Intel Xeon).", "r²SCAN relaxation, 128 runs (160 atoms): 147 to 932 s each on 16 vCPUs (AMD EPYC, Intel Xeon).", "HSE06 single point, 4 runs (160 atoms): 391 to 880 s each on 16 vCPUs (AMD EPYC, Intel Xeon)."]}